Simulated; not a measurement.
{"formula": "LaMg4Zn2", "space_group": "Cmmm", "property": "Bader charges", "method": {"name": "r²SCAN, with Bader's analysis of the density", "program": "our DFT code", "known_error": "In our tests on over 100 crystals, our DFT code's and VASP's mean charges of an element differed by 0.01 e in the median, and by about 0.3 e at most, in perchlorates, where our DFT code's match a calculation with all the electrons."}, "notes": ["Sites are numbered by element in the order of the structure's list, and are given only where an element's atoms differ by 0.05 e or more.", "A Bader charge is not an oxidation state: in a salt it's usually smaller, and in an alloy it also counts how the atoms share the space.", "Our own script averages the atoms' charges, and gives any maximum of the density on a bond between two like atoms of a non-metal or metalloid to those atoms.", "Electrons between the atoms, as in an electride, count as an atom's unless the density has a maximum there."], "structure": {"cell": {"a": 4.439, "b": 15.764, "c": 4.549}, "sites": [["La", "2a", 0, 0, 0], ["Mg", "4i", 0, 0.3211, 0], ["Mg", "4j", 0, 0.1792, 0.5], ["Zn", "4j", 0, 0.423, 0.5]], "relaxed_in": "r²SCAN", "starting_structure": "a calculated one from the Alexandria database"}, "values": {"mean_charges_e": {"La": 1.36, "Mg": 0.79, "Zn": -2.26}, "charges_of_unlike_sites_e": {"Mg1": 0.74, "Mg2": 0.84}, "mean_basin_volumes_Å3": {"La": 26.2, "Mg": 14.5, "Zn": 37.5}}, "ground_state": {"method": "r²SCAN", "program": "our DFT code", "energy_above_hull_meV_per_atom": 3, "magnetic_order": "none"}, "run_times": {"this_property": ["Our DFT code, r²SCAN single point with Bader charges (7 atoms, 576 k-points): 28 s on 4 vCPUs (AMD EPYC)."]}}